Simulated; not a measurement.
{"series": "Ions by the loss of OH from M(NEt2)(OH), in the gas", "what_changes": "the central atom, M", "about": "These values are gathered from the members' own records, and the series may have further members that aren't given here. A pair of members is compared in the methods that have both. The methods disagree on it if two put it in opposite orders, each by more than any stated margin, and it's otherwise too close to tell if one is within that margin. Signs are counted likewise. A percentage is null where the mean size is within the margin. Agreement between methods doesn't show that they're right.", "quantities": [{"quantity": "the threshold at 0 K of dissociative attachment, with the electron on what is lost, in eV", "methods_and_checks": ["A threshold is the least energy that an electron has to bring for the parts at rest, with no barrier or resonance calculated, and a negative one means that the step gives out energy. Single points in PySCF, in a triple-zeta basis with diffuse functions (quadruple zeta for CCSD(T)), on ωB97X-D3(BJ) structures, with a shared spin–orbit shift and, unless the value is vertical, zero-point energy. A member may never have been made. Each ion has the lowest form that any start reached. Other isomers weren't searched for, and may lie lower. Thresholds of attachment aren't checked against measurements."], "members": [{"member": "e⁻ + Mg(NEt2)(OH) → Mg(NEt2) + OH⁻", "ωB97M-V": 3.09, "PBE0-D3(BJ)": 2.9, "r²SCAN-D4": 2.91, "B2GP-PLYP-D3(BJ)": 2.97, "CCSD(T)": 3.03}, {"member": "e⁻ + Se(NEt2)(OH) → Se(NEt2) + OH⁻", "ωB97M-V": 0.85, "PBE0-D3(BJ)": 0.89, "r²SCAN-D4": 0.83, "B2GP-PLYP-D3(BJ)": 0.75, "CCSD(T)": 0.83}, {"member": "e⁻ + Te(NEt2)(OH) → Te(NEt2) + OH⁻", "ωB97M-V": 1.0, "PBE0-D3(BJ)": 1.03, "r²SCAN-D4": 0.97, "B2GP-PLYP-D3(BJ)": 0.92, "CCSD(T)": 1.0}], "agreement": {"margin": 0.05, "all methods": {"on_each_member's_sign": {"agree": 3, "disagree": 0}, "on_each_pair's_order": {"agree": 3, "disagree": 0}}, "PBE0-D3(BJ) against ωB97M-V": {"on_each_member's_sign": {"agree": 3, "disagree": 0}, "on_each_pair's_order": {"agree": 3, "disagree": 0}, "mean_difference": -0.04, "mean_absolute_difference_as_percent_of_the_mean_size": 5.3, "mean_absolute_difference_in_changes_between_members_as_percent_of_their_mean_size": 10.3}, "r²SCAN-D4 against ωB97M-V": {"on_each_member's_sign": {"agree": 3, "disagree": 0}, "on_each_pair's_order": {"agree": 3, "disagree": 0}, "mean_difference": -0.0767, "mean_absolute_difference_as_percent_of_the_mean_size": 4.7, "mean_absolute_difference_in_changes_between_members_as_percent_of_their_mean_size": 7.1}, "B2GP-PLYP-D3(BJ) against ωB97M-V": {"on_each_member's_sign": {"agree": 3, "disagree": 0}, "on_each_pair's_order": {"agree": 3, "disagree": 0}, "mean_difference": -0.1, "mean_absolute_difference_as_percent_of_the_mean_size": 6.1, "mean_absolute_difference_in_changes_between_members_as_percent_of_their_mean_size": 1.8}, "CCSD(T) against ωB97M-V": {"on_each_member's_sign": {"agree": 3, "disagree": 0}, "on_each_pair's_order": {"agree": 3, "disagree": 0}, "mean_difference": -0.0267, "mean_absolute_difference_as_percent_of_the_mean_size": 1.6, "mean_absolute_difference_in_changes_between_members_as_percent_of_their_mean_size": 2.7}}}, {"quantity": "the threshold at 0 K of dissociative ionisation, in eV", "methods_and_checks": ["A threshold is the least energy that an electron has to bring for the parts at rest, with no barrier or resonance calculated, and a negative one means that the step gives out energy. Single points in PySCF, in a triple-zeta basis with diffuse functions (quadruple zeta for CCSD(T)), on ωB97X-D3(BJ) structures, with a shared spin–orbit shift and, unless the value is vertical, zero-point energy. A member may never have been made. Each ion has the lowest form that any start reached. Other isomers weren't searched for, and may lie lower. The check that follows covers only the members that are marked as within it. On 16 measured thresholds of dissociative ionisation (of halomethanes, three hydrides and three carbonyls), ωB97M-V is off by a mean of 0.25 eV (2.1%), which passes the limit of 3% that was set beforehand, as do its trends."], "members": [{"member": "e⁻ + Mg(NEt2)(OH) → Mg(NEt2)⁺ (rearranged) + OH + 2 e⁻", "note": "Mg(NEt2)⁺ has 1 new Mg–C contact at a bonding distance (2.39 Å). So this value isn't comparable with an intact ion's.", "ωB97M-V": 11.24, "PBE0-D3(BJ)": 11.11, "r²SCAN-D4": 11.14, "B2GP-PLYP-D3(BJ)": 11.28, "CCSD(T)": 11.35}, {"member": "e⁻ + Se(NEt2)(OH) → Se(NEt2)⁺ + OH + 2 e⁻", "ωB97M-V": 10.07, "PBE0-D3(BJ)": 9.99, "r²SCAN-D4": 9.92, "B2GP-PLYP-D3(BJ)": 9.91, "CCSD(T)": 10.0}, {"member": "e⁻ + Te(NEt2)(OH) → Te(NEt2)⁺ + OH + 2 e⁻", "note": "The triplet of Te(NEt2)⁺ lies too close to its singlet to be sure of its spin. In ωB97M-V, Te(NEt2)⁺ is a mixture of spins (⟨S²⟩ is 0.25, against 0.00 for a pure singlet), and no energy is corrected for that.", "ωB97M-V": 10.04, "PBE0-D3(BJ)": 9.87, "r²SCAN-D4": 9.81, "B2GP-PLYP-D3(BJ)": 9.9, "CCSD(T)": 9.98}], "agreement": {"margin": 0.05, "all methods": {"on_each_member's_sign": {"agree": 3, "disagree": 0}, "on_each_pair's_order": {"agree": 2, "disagree": 0, "too_close_to_tell": 1}}, "PBE0-D3(BJ) against ωB97M-V": {"on_each_member's_sign": {"agree": 3, "disagree": 0}, "on_each_pair's_order": {"agree": 2, "disagree": 0, "too_close_to_tell": 1}, "mean_difference": -0.127, "mean_absolute_difference_as_percent_of_the_mean_size": 1.2, "mean_absolute_difference_in_changes_between_members_as_percent_of_their_mean_size": 7.5}, "r²SCAN-D4 against ωB97M-V": {"on_each_member's_sign": {"agree": 3, "disagree": 0}, "on_each_pair's_order": {"agree": 2, "disagree": 0, "too_close_to_tell": 1}, "mean_difference": -0.16, "mean_absolute_difference_as_percent_of_the_mean_size": 1.5, "mean_absolute_difference_in_changes_between_members_as_percent_of_their_mean_size": 10.8}, "B2GP-PLYP-D3(BJ) against ωB97M-V": {"on_each_member's_sign": {"agree": 3, "disagree": 0}, "on_each_pair's_order": {"agree": 2, "disagree": 0, "too_close_to_tell": 1}, "mean_difference": -0.0867, "mean_absolute_difference_as_percent_of_the_mean_size": 1.1, "mean_absolute_difference_in_changes_between_members_as_percent_of_their_mean_size": 16.7}, "CCSD(T) against ωB97M-V": {"on_each_member's_sign": {"agree": 3, "disagree": 0}, "on_each_pair's_order": {"agree": 2, "disagree": 0, "too_close_to_tell": 1}, "mean_difference": -0.00667, "mean_absolute_difference_as_percent_of_the_mean_size": 0.8, "mean_absolute_difference_in_changes_between_members_as_percent_of_their_mean_size": 15.0}}}, {"quantity": "the threshold at 0 K of dissociative attachment, with the electron on what remains, in eV", "methods_and_checks": ["A threshold is the least energy that an electron has to bring for the parts at rest, with no barrier or resonance calculated, and a negative one means that the step gives out energy. Single points in PySCF, in a triple-zeta basis with diffuse functions (quadruple zeta for CCSD(T)), on ωB97X-D3(BJ) structures, with a shared spin–orbit shift and, unless the value is vertical, zero-point energy. A member may never have been made. Each ion has the lowest form that any start reached. Other isomers weren't searched for, and may lie lower. Thresholds of attachment aren't checked against measurements."], "members": [{"member": "e⁻ + Mg(NEt2)(OH) → Mg(NEt2)⁻ + OH", "ωB97M-V": 3.68, "PBE0-D3(BJ)": 3.47, "r²SCAN-D4": 3.6, "B2GP-PLYP-D3(BJ)": 3.74, "CCSD(T)": 3.7}, {"member": "e⁻ + Se(NEt2)(OH) → Se(NEt2)⁻ + OH", "ωB97M-V": 1.08, "PBE0-D3(BJ)": 1.09, "r²SCAN-D4": 1.04, "B2GP-PLYP-D3(BJ)": 1.07, "CCSD(T)": 1.05}, {"member": "e⁻ + Te(NEt2)(OH) → Te(NEt2)⁻ + OH", "ωB97M-V": 1.05, "PBE0-D3(BJ)": 1.03, "r²SCAN-D4": 1.02, "B2GP-PLYP-D3(BJ)": 1.08, "CCSD(T)": 1.07}], "agreement": {"margin": 0.05, "all methods": {"on_each_member's_sign": {"agree": 3, "disagree": 0}, "on_each_pair's_order": {"agree": 2, "disagree": 0, "too_close_to_tell": 1}}, "PBE0-D3(BJ) against ωB97M-V": {"on_each_member's_sign": {"agree": 3, "disagree": 0}, "on_each_pair's_order": {"agree": 2, "disagree": 0, "too_close_to_tell": 1}, "mean_difference": -0.0733, "mean_absolute_difference_as_percent_of_the_mean_size": 4.1, "mean_absolute_difference_in_changes_between_members_as_percent_of_their_mean_size": 8.4}, "r²SCAN-D4 against ωB97M-V": {"on_each_member's_sign": {"agree": 3, "disagree": 0}, "on_each_pair's_order": {"agree": 2, "disagree": 0, "too_close_to_tell": 1}, "mean_difference": -0.05, "mean_absolute_difference_as_percent_of_the_mean_size": 2.6, "mean_absolute_difference_in_changes_between_members_as_percent_of_their_mean_size": 1.9}, "B2GP-PLYP-D3(BJ) against ωB97M-V": {"on_each_member's_sign": {"agree": 3, "disagree": 0}, "on_each_pair's_order": {"agree": 2, "disagree": 0, "too_close_to_tell": 1}, "mean_difference": 0.0267, "mean_absolute_difference_as_percent_of_the_mean_size": 1.7, "mean_absolute_difference_in_changes_between_members_as_percent_of_their_mean_size": 2.7}, "CCSD(T) against ωB97M-V": {"on_each_member's_sign": {"agree": 3, "disagree": 0}, "on_each_pair's_order": {"agree": 2, "disagree": 0, "too_close_to_tell": 1}, "mean_difference": 0.00333, "mean_absolute_difference_as_percent_of_the_mean_size": 1.2, "mean_absolute_difference_in_changes_between_members_as_percent_of_their_mean_size": 1.9}}}]}